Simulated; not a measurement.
{"title": "GeH₂* → GeH* + H*, bridging neighbouring atoms of two dimers in one row (Ge and Ge) on Si(001)-2×1, with its top layer of Ge", "sort": "decomposition of an adsorbed fragment", "process": "epitaxy on Si from the vapour, or its doping, pretreatment or contamination", "equation": "GeH₂* → GeH* + H*", "surface": "Si(001)-2×1, with its top layer of Ge: rows of dimers, eight to a cell. It is clean but for the reacting site. The site is neighbouring atoms of two dimers in one row (Ge and Ge), which the group bridges. In the equation, * marks a group on the surface.", "series": [{"series": "decomposition of an adsorbed fragment, as the reaction changes (crystal: Si; face: (001)-2×1; cover of the other sites: none; top layers: with its top layer of Ge; bridging neighbouring atoms of two dimers in one row (Ge and Ge))", "what_changes": "the reaction", "here": "GeH₂* → GeH* + H*"}, {"series": "decomposition of an adsorbed fragment, as the site changes (reaction: GeH₂* → GeH* + H*; crystal: Si; face: (001)-2×1; cover of the other sites: none; top layers: with its top layer of Ge)", "what_changes": "the site", "here": "bridging neighbouring atoms of two dimers in one row (Ge and Ge)"}, {"series": "decomposition of an adsorbed fragment, as the top layers change (reaction: GeH₂* → GeH* + H*; crystal: Si; face: (001)-2×1; cover of the other sites: none; site: neighbouring atoms of two dimers in one row, bridged)", "what_changes": "the top layers", "here": "with its top layer of Ge, bridging neighbouring atoms of two dimers in one row (Ge and Ge)"}], "method": {"slab": "The slab has 7 atomic layers, and was built at the bulk's r²SCAN+rVV10 lattice constants. Its lowest two layers are held, as is the underside's ending of H. The top's reconstruction and cover were chosen, and weren't tested against others. For this record DFT relaxed all but the 64 held atoms of the slab's 147 (Ge₁₇Si₉₆H₃₄), in a periodic cell of 15.37 by 15.37 Å at 90° (2.36 nm²) that is 25 Å high.", "dft": "Plane-wave PAW DFT in our DFT code, with a cutoff of 510 eV (around which the plane waves fade out), the single k-point (0.25, 0.25), Gaussian smearing of 0.02 eV and a dipole correction. Structures were converged on r²SCAN+rVV10's own forces, to 0.03 eV/Å unless a doubt says otherwise, by our optimiser, in which a learned potential only chooses the next point. Each energy is then a single point with a search for lower electronic states, magnetic ones included. The values in HSE06-D3(BJ), rev-vdW-DF2 and RPBE are such single points on r²SCAN+rVV10's structures, and not those methods' own minima or saddles. RPBE has no dispersion term, so can put a state that dispersion binds, as it does a large adsorbed molecule, far too high.", "search": "Paths were searched with the potential PET-MAD (PET-MAD-S 1.6, learned from r²SCAN without spin), with D3(BJ) added. From 4 choices of reacting atoms it relaxed 99 poses with the bonds half made, tried to climb from 5 of them to saddles, and drove the bonds from 10 other starts, and found 15 paths, repeats included. The choices were of these sorts: the group's H moves to a surface Ge atom that is bonded to its site; the group's H moves to a surface Ge atom that is three or more bonds from its site. 5 of the lowest paths were then tried in DFT. The record gives one that runs downhill from the gas if there is one, and otherwise the lowest, preferring those without side reactions. Each saddle has a negative curvature in DFT, and was followed down on both sides. A lower path, or another reaction altogether, may exist.", "zero_point_terms": "They are harmonic, from the vibrations of 8 atoms at and around the reacting bonds, with all the others held. Each is for r²SCAN+rVV10's own states, and needn't suit a method whose value is between others.", "warnings": "The optimiser's points go through the program's interface for dynamics, which can warn of a trajectory's energy whenever the search jumps to an unrelated structure. A real change of electronic state at a given structure shows against its single point, and is then listed as a doubt."}, "known_errors": ["This sort of step missed our check against measurements. Against a barrier that we estimated from the measured lifetime of SiH₃ on Si(001) and an assumed prefactor, with zero-point terms added and the lowest of our mechanisms, r²SCAN+rVV10 was 0.34 eV too low (36% of its size). On the same structures the error was 0.34 eV (37%) in HSE06-D3(BJ), 0.53 eV (56%) in rev-vdW-DF2, 0.40 eV (43%) in RPBE.", "In 94 random steps of this kind, a second search with two to four times the tries found a path more than 0.1 eV lower, or one with no barrier, in 6, where barriers averaged 1.0 eV. Six slower ones hadn't ended, and neither search can find a mechanism that wasn't among its routes.", "On our structures, mostly of non-metals, VASP's single points repeated 133 of r²SCAN+rVV10's barriers to 0.008 eV on average (1% of their mean size), and 159 reaction energies to 0.012 eV (1%). A finer k-mesh moved such values by under 0.01 eV on average (under 1%), and by 0.17 eV at most.", "Energies are electronic ones, extrapolated to no smearing, with no zero-point, thermal or entropy terms and no spin–orbit coupling. They hold for this slab and coverage, and the slab's size wasn't varied for this case."], "reacting_bonds": {"site_and_mechanism": "the group's H moves to a surface Ge atom that is bonded to its site", "bonds_to_form": ["H147–Ge16"], "bonds_to_break": ["Ge145–H147"]}, "outcome": "One saddle was found on the path.", "values": [{"quantity": "barrier", "definition": "The energy of the saddle less that of the surface before the step.", "eV": {"r²SCAN+rVV10": 1.02, "HSE06-D3(BJ)": 1.17, "rev-vdW-DF2": 0.95, "RPBE": 1.02}, "agreement": "The slab's 3 methods with dispersion span 0.22 eV, or 22% of r²SCAN+rVV10's value.", "zero_point_term_to_add_eV": {"r²SCAN+rVV10": -0.1}}, {"quantity": "reverse barrier", "definition": "The energy of the saddle less that of the path's end.", "eV": {"r²SCAN+rVV10": 1.01, "HSE06-D3(BJ)": 1.14, "rev-vdW-DF2": 0.97, "RPBE": 0.97}, "agreement": "The slab's 3 methods with dispersion span 0.17 eV, or 17% of r²SCAN+rVV10's value.", "zero_point_term_to_add_eV": {"r²SCAN+rVV10": -0.08}}, {"quantity": "reaction energy", "definition": "The energy of the path's end less that of the surface before the step. It's negative where the step releases energy. The product is the minimum in which this path ends, and may not be the lowest.", "eV": {"r²SCAN+rVV10": 0.02, "HSE06-D3(BJ)": 0.02, "rev-vdW-DF2": -0.02, "RPBE": 0.05}, "agreement": "The slab's 3 methods with dispersion lie on both sides of zero, and span 0.04 eV.", "zero_point_term_to_add_eV": {"r²SCAN+rVV10": -0.02}}, {"quantity": "reaction energy to the lowest product found", "definition": "The same equation's energy, to the lowest product of a separate search over sites and conformers, which a learned potential proposed and DFT relaxed. No path to that product was calculated. This case's series take this value. Its route or site, before it relaxed: the group's H moves to a surface Ge atom that is bonded to its site. In it Ge12 is bonded to H147, Si28, Si24 and Ge11; Ge145 is bonded to H146, Ge11, Ge15 and Si27; H147 is bonded to Ge12.", "eV": {"r²SCAN+rVV10": -0.61, "HSE06-D3(BJ)": -0.57, "rev-vdW-DF2": -0.58, "RPBE": -0.46}, "agreement": "The slab's 3 methods with dispersion agree on the sign, and span 0.04 eV, or 7% of r²SCAN+rVV10's value. RPBE, without dispersion, has the same sign as r²SCAN+rVV10."}], "rate_constants": {"about": "log₁₀ of rates in s⁻¹ over one saddle at one site, by harmonic transition-state theory. Each takes its method's energies, and r²SCAN+rVV10's quantum vibrations of the atoms that the zero-point terms cover, with those under 50 cm⁻¹ raised to that. The spread is that of the methods with dispersion. It isn't the whole error, since tunnelling, other paths, anharmonic motion and the other atoms' entropy are left out. None is given where a barrier is too low for the theory, or from a molecule that the method binds by under 3kT. They haven't been checked against measurements, and aren't rates of growth or etching.", "tables": [{"of": "From the surface before the step over the saddle.", "rates": [{"celsius": 400, "log10_per_second": {"r²SCAN+rVV10": 6.0, "HSE06-D3(BJ)": 4.9, "rev-vdW-DF2": 6.5, "RPBE": 6.0}, "spread_in_decades": 1.6}, {"celsius": 600, "log10_per_second": {"r²SCAN+rVV10": 7.7, "HSE06-D3(BJ)": 6.8, "rev-vdW-DF2": 8.1, "RPBE": 7.7}, "spread_in_decades": 1.3}, {"celsius": 800, "log10_per_second": {"r²SCAN+rVV10": 8.7, "HSE06-D3(BJ)": 8.0, "rev-vdW-DF2": 9.0, "RPBE": 8.7}, "spread_in_decades": 1.0}, {"celsius": 1000, "log10_per_second": {"r²SCAN+rVV10": 9.4, "HSE06-D3(BJ)": 8.8, "rev-vdW-DF2": 9.7, "RPBE": 9.4}, "spread_in_decades": 0.9}]}, {"of": "Backwards from the path's end over the saddle.", "rates": [{"celsius": 400, "log10_per_second": {"r²SCAN+rVV10": 5.9, "HSE06-D3(BJ)": 4.9, "rev-vdW-DF2": 6.2, "RPBE": 6.2}, "spread_in_decades": 1.3}, {"celsius": 600, "log10_per_second": {"r²SCAN+rVV10": 7.6, "HSE06-D3(BJ)": 6.8, "rev-vdW-DF2": 7.8, "RPBE": 7.8}, "spread_in_decades": 1.0}, {"celsius": 800, "log10_per_second": {"r²SCAN+rVV10": 8.6, "HSE06-D3(BJ)": 8.0, "rev-vdW-DF2": 8.8, "RPBE": 8.8}, "spread_in_decades": 0.8}, {"celsius": 1000, "log10_per_second": {"r²SCAN+rVV10": 9.3, "HSE06-D3(BJ)": 8.8, "rev-vdW-DF2": 9.5, "RPBE": 9.5}, "spread_in_decades": 0.7}]}]}, "notes": ["The search met a form of the surface 0.10 eV below the one that it began from, and energies count from the lower. A state that doesn't share that form may be too high by about as much."], "states": {"about": "All of these are r²SCAN+rVV10's, unless a key names another method. An atom's number is its place in the cell, and a bonded neighbour is any atom within about 1.3 times the sum of the covalent radii, which at a saddle can be a mere contact. Energies count from the surface before the step, with any arriving gas far away. An imaginary wavenumber is from DFT's curvature along a direction that the optimiser's model gave, so its size is a lower limit. Stiff vibrations are the harmonic ones above 1300 cm⁻¹, of the atoms around the reacting bonds alone. Bader's charges are left out where their basins were doubtful, and on a slab with covalent bonds between like atoms, where their signs can mislead. Löwdin's are on another scale, and are too positive by the electrons that their orbitals miss, as their mean shows. A slab's gap and edges are those of the whole thin slab at its k-points, surface states and underside included, so they aren't the material's own. Those points omit Γ, so they can overstate even the slab's gap, and serve only to compare states. The dipole is the whole cell's, and is positive where its positive end is on top.", "in_order": [{"state": "the surface before the step", "is": "a minimum", "energy_eV": 0.0, "lengths_Å": {"H147–Ge16": 4.3, "Ge145–H147": 1.54}, "stiff_vibrations_per_cm": [2041, 2074], "bonded_neighbours_Å": {"Ge16": "Si28 2.44, Si32 2.45, Ge15 2.58", "Ge145": "H147 1.54, H146 1.54, Ge15 2.51, Ge11 2.52", "H147": "Ge145 1.54"}, "loewdin_charges_e": {"Ge16": -0.16, "Ge145": 0.26, "H147": -0.02, "mean of all atoms": 0.04}, "gap_eV": {"r²SCAN+rVV10": 0.79, "HSE06-D3(BJ)": 1.15}, "band_edges_from_the_vacuum_eV": {"r²SCAN+rVV10": {"highest_filled": -5.21, "lowest_empty": -4.42}, "HSE06-D3(BJ)": {"highest_filled": -5.33, "lowest_empty": -4.17}}, "dipole_e_Å": 0.01}, {"state": "the path's start", "is": "a minimum", "energy_eV": 0.0, "lengths_Å": {"H147–Ge16": 4.3, "Ge145–H147": 1.54}, "stiff_vibrations_per_cm": [2041, 2074], "bonded_neighbours_Å": {"Ge16": "Si28 2.44, Si32 2.45, Ge15 2.58", "Ge145": "H147 1.54, H146 1.54, Ge15 2.51, Ge11 2.52", "H147": "Ge145 1.54"}, "loewdin_charges_e": {"Ge16": -0.16, "Ge145": 0.26, "H147": -0.02, "mean of all atoms": 0.04}, "gap_eV": {"r²SCAN+rVV10": 0.79, "HSE06-D3(BJ)": 1.15}, "dipole_e_Å": 0.01}, {"state": "the saddle", "is": "a saddle", "energy_eV": 1.02, "lengths_Å": {"H147–Ge16": 1.76, "Ge145–H147": 1.92}, "angles_deg": {"Ge145–H147–Ge16": 114}, "imaginary_wavenumber_per_cm": 668, "stiff_vibrations_per_cm": [1927], "bonded_neighbours_Å": {"Ge16": "H147 1.76, Si28 2.38, Si32 2.42, Ge15 2.50", "Ge145": "H146 1.56, H147 1.92, Ge15 2.52, Ge11 2.61", "H147": "Ge16 1.76, Ge145 1.92"}, "loewdin_charges_e": {"Ge16": -0.02, "Ge145": 0.19, "H147": -0.01, "mean of all atoms": 0.04}, "gap_eV": {"r²SCAN+rVV10": 0.55, "HSE06-D3(BJ)": 0.81}, "dipole_e_Å": 0.01}, {"state": "the path's end", "is": "a minimum", "energy_eV": 0.02, "lengths_Å": {"H147–Ge16": 1.54, "Ge145–H147": 4.39}, "stiff_vibrations_per_cm": [1797, 2058], "bonded_neighbours_Å": {"Ge16": "H147 1.54, Si32 2.40, Si28 2.40, Ge15 2.50", "Ge145": "H146 1.60, Ge15 2.60, Ge11 2.67", "H147": "Ge16 1.54"}, "loewdin_charges_e": {"Ge16": 0.06, "Ge145": 0.05, "H147": -0.01, "mean of all atoms": 0.04}, "gap_eV": {"r²SCAN+rVV10": 0.47, "HSE06-D3(BJ)": 0.8}, "dipole_e_Å": -0.09}]}, "structures": {"about": "Positions in Å of the reacting groups and the atoms that hold them, with the vacuum along +z. The slab is periodic in its plane, so two bonded atoms may be printed a cell apart. The minima and saddles are r²SCAN+rVV10's.", "the path's start": "Ge11 8.28 7.88 15.04; Ge15 8.45 11.36 15.01; Ge16 10.99 11.48 15.42; Si28 11.48 9.79 13.73; Si32 11.44 13.29 13.82; Ge145 7.63 9.68 16.68; H146 6.10 9.57 16.80; H147 8.24 9.55 18.09", "the saddle": "Ge11 8.28 7.83 15.17; Ge15 8.29 11.40 15.01; Ge16 10.78 11.49 15.06; Si28 11.48 9.69 13.66; Si32 11.49 13.43 13.81; Ge145 8.91 9.76 16.81; H146 8.32 9.84 18.26; H147 10.62 10.59 16.56", "the path's end": "Ge11 8.23 7.83 15.15; Ge15 8.22 11.43 15.14; Ge16 10.72 11.50 15.06; Si28 11.45 9.67 13.69; Si32 11.43 13.39 13.77; Ge145 7.45 9.68 16.90; H146 6.02 9.63 16.17; H147 11.42 11.47 16.42"}, "run_times": ["relaxations with the learned potential PET-MAD and D3(BJ) (147 atoms): 46 s on 8 vCPUs (AMD EPYC).", "r²SCAN+rVV10 relaxation in our DFT code, with the learned potential PET-MAD choosing the steps, 9 runs (147 to 149 atoms): 53 to 494 s each on 16 vCPUs (AMD EPYC, Intel Xeon).", "r²SCAN+rVV10 single point in our DFT code, with a search for lower electronic states, 9 runs (147 atoms): 103 to 1,147 s each on 16 vCPUs (AMD EPYC, Intel Xeon).", "search for the step's paths with the learned potential PET-MAD and D3(BJ) (147 atoms): 1,107 s on 16 vCPUs (AMD EPYC).", "r²SCAN+rVV10 search for saddles and their ends in our DFT code, with the learned potential PET-MAD choosing the steps (147 atoms): 5,557 s on 16 vCPUs (Intel Xeon).", "rev-vdW-DF2 single point in our DFT code, with a search for lower electronic states, 2 runs (147 atoms): 135 to 391 s each on 16 vCPUs (Intel Xeon).", "RPBE single point in our DFT code, with a search for lower electronic states, 2 runs (147 atoms): 92 to 117 s each on 16 vCPUs (AMD EPYC).", "HSE06-D3(BJ) single point in our DFT code, with a search for lower electronic states, 2 runs (147 atoms): 2,017 to 2,333 s each on 16 vCPUs (Intel Xeon).", "rev-vdW-DF2 single points on 3 structures in our DFT code, with a search for lower electronic states (147 atoms): 316 s on 16 vCPUs (AMD EPYC).", "RPBE single points on 3 structures in our DFT code, with a search for lower electronic states (147 atoms): 340 s on 16 vCPUs (AMD EPYC).", "HSE06-D3(BJ) single points on 3 structures in our DFT code, with a search for lower electronic states (147 atoms): 60 s on one H200.", "r²SCAN+rVV10 force constants by finite differences in our DFT code, 4 runs (147 atoms): 593 to 2,314 s each on 16 vCPUs (AMD EPYC, Intel Xeon).", "search for the lowest product with the learned potential PET-MAD and D3(BJ) (147 atoms): 380 s on 16 vCPUs (AMD EPYC)."]}